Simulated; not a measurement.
{"series": "Bi in the voids of amorphous Ta–N", "what_changes": "the share of N", "about": "These values are gathered from the members' own records, and the series may have further members that aren't given here. A pair of members is compared in the methods that have both. The methods disagree on it if two put it in opposite orders, each by more than any stated margin, and it's otherwise too close to tell if one is within that margin. Signs are counted likewise. A percentage is null where the mean size is within the margin. Agreement between methods doesn't show that they're right.", "quantities": [{"quantity": "the mean solution energy of an extra atom that was put into a void, against its element, in eV", "methods_and_checks": ["Plane-wave PAW DFT, on paths that a learned potential proposed, in cells of 100 to 120 atoms that learned potentials quenched. The other methods are single points on them, and PBEsol's and RPBE's are scaled to their own volumes. This missed its check. It rests on three loose measurements of Cu's activation energy, with a mark of 25% on average. The last probably includes the energy of solution, and our mean top over the element is 58% under it. We found no value that we could use for amorphous Ta–N, Ta–Si–N, Ti–Si–N, W–N or a carbide. In 32 scored cases in metallic glasses the same barrier was on average 53% off, and too low in all. So these single hops' barriers and rates shouldn't be taken for those of long-range diffusion. No solution energy was checked. Sites differ, so in nitrides and carbides a case's mean solution energy has a standard error of about 0.24 eV (34% of its typical size), and its mean barrier one of 0.23 eV (18%). In other hosts those are 0.16 eV (26%) and 0.18 eV (16%)."], "members": [{"member": "amorphous Ta₄N", "note": "In 1 of 6 places it took a host atom's site.", "r²SCAN": 1.11, "PBEsol": 1.03, "RPBE": 1.29}, {"member": "amorphous Ta₂N", "note": "In 1 of 6 places it took a host atom's site. Its record has doubts on 2 of 6 places.", "r²SCAN": 1.31, "PBEsol": 0.89, "RPBE": 1.39}, {"member": "amorphous TaN", "note": "Its record has doubts on 2 of 6 places.", "r²SCAN": 2.53, "PBEsol": 2.1, "RPBE": 2.59}, {"member": "amorphous Ta₄N₅", "note": "In 1 of 6 places it took a host atom's site. Its record has doubts on 1 of 6 places.", "r²SCAN": 2.29, "PBEsol": 1.8, "RPBE": 2.46}], "agreement": {"margin": 0.05, "all methods": {"on_each_member's_sign": {"agree": 4, "disagree": 0}, "on_each_pair's_order": {"agree": 5, "disagree": 1}}, "PBEsol against r²SCAN": {"on_each_member's_sign": {"agree": 4, "disagree": 0}, "on_each_pair's_order": {"agree": 5, "disagree": 1}, "mean_difference": -0.355, "mean_absolute_difference_as_percent_of_the_mean_size": 19.6, "mean_absolute_difference_in_changes_between_members_as_percent_of_their_mean_size": 23.7}, "RPBE against r²SCAN": {"on_each_member's_sign": {"agree": 4, "disagree": 0}, "on_each_pair's_order": {"agree": 6, "disagree": 0}, "mean_difference": 0.122, "mean_absolute_difference_as_percent_of_the_mean_size": 6.8, "mean_absolute_difference_in_changes_between_members_as_percent_of_their_mean_size": 8.6}}}, {"quantity": "the mean barrier of the lowest single hop that was found from where it came to rest, in eV", "methods_and_checks": ["Plane-wave PAW DFT, on paths that a learned potential proposed, in cells of 100 to 120 atoms that learned potentials quenched. The other methods are single points on them, and PBEsol's and RPBE's are scaled to their own volumes. This missed its check. It rests on three loose measurements of Cu's activation energy, with a mark of 25% on average. The last probably includes the energy of solution, and our mean top over the element is 58% under it. We found no value that we could use for amorphous Ta–N, Ta–Si–N, Ti–Si–N, W–N or a carbide. In 32 scored cases in metallic glasses the same barrier was on average 53% off, and too low in all. So these single hops' barriers and rates shouldn't be taken for those of long-range diffusion. No solution energy was checked. Sites differ, so in nitrides and carbides a case's mean solution energy has a standard error of about 0.24 eV (34% of its typical size), and its mean barrier one of 0.23 eV (18%). In other hosts those are 0.16 eV (26%) and 0.18 eV (16%)."], "members": [{"member": "amorphous Ta₄N", "note": "In 1 of 6 places it took a host atom's site.", "r²SCAN": 2.51, "PBEsol": 2.42, "RPBE": 2.28}, {"member": "amorphous Ta₂N", "note": "In 1 of 6 places it took a host atom's site. Its record has doubts on 2 of 6 places.", "r²SCAN": 2.29, "PBEsol": 2.34, "RPBE": 2.18}, {"member": "amorphous TaN", "note": "Its record has doubts on 2 of 6 places.", "r²SCAN": 3.1, "PBEsol": 3.02, "RPBE": 2.77}, {"member": "amorphous Ta₄N₅", "note": "In 1 of 6 places it took a host atom's site. Its record has doubts on 1 of 6 places.", "r²SCAN": 3.27, "PBEsol": 2.88, "RPBE": 2.91}], "agreement": {"margin": 0.05, "all methods": {"on_each_member's_sign": {"agree": 4, "disagree": 0}, "on_each_pair's_order": {"agree": 5, "disagree": 1}}, "PBEsol against r²SCAN": {"on_each_member's_sign": {"agree": 4, "disagree": 0}, "on_each_pair's_order": {"agree": 5, "disagree": 1}, "mean_difference": -0.128, "mean_absolute_difference_as_percent_of_the_mean_size": 5.5, "mean_absolute_difference_in_changes_between_members_as_percent_of_their_mean_size": 37.7}, "RPBE against r²SCAN": {"on_each_member's_sign": {"agree": 4, "disagree": 0}, "on_each_pair's_order": {"agree": 6, "disagree": 0}, "mean_difference": -0.257, "mean_absolute_difference_as_percent_of_the_mean_size": 9.2, "mean_absolute_difference_in_changes_between_members_as_percent_of_their_mean_size": 24.1}}}, {"quantity": "the mean energy at that hop's top, against the guest's element, in eV", "methods_and_checks": ["Plane-wave PAW DFT, on paths that a learned potential proposed, in cells of 100 to 120 atoms that learned potentials quenched. The other methods are single points on them, and PBEsol's and RPBE's are scaled to their own volumes. This missed its check. It rests on three loose measurements of Cu's activation energy, with a mark of 25% on average. The last probably includes the energy of solution, and our mean top over the element is 58% under it. We found no value that we could use for amorphous Ta–N, Ta–Si–N, Ti–Si–N, W–N or a carbide. In 32 scored cases in metallic glasses the same barrier was on average 53% off, and too low in all. So these single hops' barriers and rates shouldn't be taken for those of long-range diffusion. No solution energy was checked. Sites differ, so in nitrides and carbides a case's mean solution energy has a standard error of about 0.24 eV (34% of its typical size), and its mean barrier one of 0.23 eV (18%). In other hosts those are 0.16 eV (26%) and 0.18 eV (16%)."], "members": [{"member": "amorphous Ta₄N", "note": "In 1 of 6 places it took a host atom's site.", "r²SCAN": 3.62, "PBEsol": 3.44, "RPBE": 3.57}, {"member": "amorphous Ta₂N", "note": "In 1 of 6 places it took a host atom's site. Its record has doubts on 2 of 6 places.", "r²SCAN": 3.61, "PBEsol": 3.23, "RPBE": 3.56}, {"member": "amorphous TaN", "note": "Its record has doubts on 2 of 6 places.", "r²SCAN": 5.63, "PBEsol": 5.12, "RPBE": 5.36}, {"member": "amorphous Ta₄N₅", "note": "In 1 of 6 places it took a host atom's site. Its record has doubts on 1 of 6 places.", "r²SCAN": 5.56, "PBEsol": 4.68, "RPBE": 5.37}], "agreement": {"margin": 0.05, "all methods": {"on_each_member's_sign": {"agree": 4, "disagree": 0}, "on_each_pair's_order": {"agree": 4, "disagree": 0, "too_close_to_tell": 2}}, "PBEsol against r²SCAN": {"on_each_member's_sign": {"agree": 4, "disagree": 0}, "on_each_pair's_order": {"agree": 5, "disagree": 0, "too_close_to_tell": 1}, "mean_difference": -0.487, "mean_absolute_difference_as_percent_of_the_mean_size": 10.6, "mean_absolute_difference_in_changes_between_members_as_percent_of_their_mean_size": 27.9}, "RPBE against r²SCAN": {"on_each_member's_sign": {"agree": 4, "disagree": 0}, "on_each_pair's_order": {"agree": 4, "disagree": 0, "too_close_to_tell": 2}, "mean_difference": -0.14, "mean_absolute_difference_as_percent_of_the_mean_size": 3.0, "mean_absolute_difference_in_changes_between_members_as_percent_of_their_mean_size": 10.0}}}]}